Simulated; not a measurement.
{"formula": "K3CuPd2F9", "space_group": "C2/m", "property": "effective masses", "method": {"name": "r²SCAN without spin–orbit coupling or phonons, as the bare bands' conductivity masses, averaged over each edge's carriers at 300 K", "program": "The DFT code and BoltzTraP2 26.3.1", "known_error": "We have no test on magnets, whose masses depend strongly on the functional."}, "notes": ["A carrier's mass is the harmonic mean over directions.", "The distance to the next band is the least at one k-point, among the states within 0.1 eV of the edge.", "The moments are held in their order, which a real crystal may have lost at 300 K. Another order, even of nearly the same energy, can halve or double a heavy mass.", "Values are capped at 50 mₑ. A heavier mass is only rough, and the interpolation's noise can make it far too light.", "The remaining notes are on the crystal's structure and ground state.", "r²SCAN can choose the wrong magnetic order, or give one to a crystal that really has none."], "caution": "Some of these results are doubtful; see the notes after them.", "values": {"electron_mass_mₑ": 2.8, "electron_masses_by_direction_mₑ": {"along b": 1.6, "along c": 2.2, "normal to the bc plane": "over 50"}, "electron_density_of_states_mass_mₑ": 3.5, "effective_density_of_conduction_states_at_300_K_per_cm3": 1.6e+20, "distance_to_the_next_conduction_band_of_its_spin_eV": 0.33, "hole_mass_mₑ": 1.3, "hole_masses_by_direction_mₑ": {"at 2° from [10−1]": 0.74, "along b": 2.0, "at 18° from [101]": 2.3}, "hole_density_of_states_mass_mₑ": 2.2, "effective_density_of_valence_states_at_300_K_per_cm3": 8.3e+19, "distance_to_the_next_valence_band_of_its_spin_eV": 0.08}, "structure": {"cell": {"a": 10.411, "b": 5.834, "c": 7.261, "beta": 91.98}, "sites": [["K", "2a", 0, 0, 0], ["K", "4i", 0.331, 0, 0.6677], ["Cu", "2c", 0, 0, 0.5], ["Pd", "4i", 0.3373, 0, 0.1758], ["F", "2b", 0, 0.5, 0], ["F", "4e", 0.25, 0.25, 0], ["F", "4i", 0.1761, 0, 0.3455], ["F", "8j", 0.0708, 0.2335, 0.6599]], "relaxed_in": "r²SCAN", "starting_structure": "a calculated one from the Alexandria database"}, "ground_state": {"method": "r²SCAN", "program": "dft", "energy_above_hull_meV_per_atom": 17, "magnetic_order": "antiferromagnetic"}, "notes_on_the_results": {"notes": ["Electrons: 1.65 mₑ along b, 2.25 along c and 79 normal to the bc plane, with a harmonic mean of 2.82. Their density-of-states mass, with all bands and valleys, is 3.49 mₑ. At the edge's own wavevector, the next band of its spin lies 0.42 eV higher. Among the states within 0.1 eV of the edge, that vertical distance falls to about 0.33 eV.", "The gap of these bands, 0.91 eV, is well under HSE06's, 3.10, but HSE06 can overstate the gaps of such compounds, so either may be the nearer.", "The magnetic cell is twice as large as the crystal's primitive cell. That folds the bands, so the next band can be the same one, brought from another wavevector.", "The remaining notes are on the crystal's structure and ground state.", "The crystal's relaxation began in space group P-3m1 with 15 atoms in the primitive cell, and didn't keep that symmetry.", "The pattern of the opposed spins is in doubt, since the order that was lowest in rougher runs seems to lack a change of structure by which the ground state gained.", "Without a U, the gap in r²SCAN of a compound with moments on an open d shell can be several times too narrow."]}, "run_times": {"this_property": ["r²SCAN single point with band energies, 5 runs (30 atoms, 90 k-points, spin-polarised): from 62 s (bands at 258 k-points) to 2.9 min (bands at 320 k-points) on 16 vCPUs (Intel Xeon), summing to 8.9 min.", "BoltzTraP2, band interpolation and Boltzmann transport (30 atoms, 10 bands, 534 irreducible k-points): 5 s on 4 vCPUs (Intel Xeon).", "Together these used 2.4 vCPU-hours."]}}